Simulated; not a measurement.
{"series": "Core levels of the products of the adsorption of CF2 on the close-packed faces of bare metals", "what_changes": "the metal", "about": "These values are gathered from the members' own records, and the series may have further members that aren't given here. A pair of members is compared in the methods that have both. The methods disagree on it if two put it in opposite orders, each by more than any stated margin, and it's otherwise too close to tell if one is within that margin. Signs are counted likewise. A percentage is null where the mean size is within the margin. Agreement between methods doesn't show that they're right.", "quantities": [{"quantity": "F 1s binding energy from the Fermi level, in eV", "methods_and_checks": ["Plane-wave PAW DFT in VASP 6.6.1, as the difference of total energies with and without a core hole, corrected on a surface for the hole's periodic images. Each functional takes the same structure, which r²SCAN+rVV10 in our DFT code relaxed, mostly from a learned potential's proposal. Each element's binding energies are tied to one measured line, so the functionals' agreement on their size shows little, and it's their changes between members that test them. The runs have a frozen core, and on our test molecules r²SCAN's 2p shifts of Al, Si, P and S were on average 6 to 7% larger than all-electron PySCF's, by up to 0.6 eV, and some metals' were off by as large a share or more. A small shift whose initial- and final-state parts nearly cancel can be off by a larger one. A member with unlike atoms of an element gives the sort that its note names. Unless the quantity names an element, that atom can be of another element from one member to the next, as the one that binds comes first. Outside metals each face has its own zero, its vacuum level, so a change of binding energy between faces includes that of their potentials, and spectra wouldn't show it as it stands. Members can differ in their site and coverage, and their own records have the known errors."], "members": [{"member": "bare Al(111)", "note": "1s of F, bonded to Al of the surface; its sort is unchecked against measurements", "r²SCAN": 683.79, "RPBE": 683.78, "PBEsol": 683.89}, {"member": "bare Co(0001)", "note": "1s of F, bonded to 3 Co of the surface; its sort is unchecked against measurements", "r²SCAN": 683.8, "RPBE": 683.75, "PBEsol": 683.84}, {"member": "bare Mo(110)", "note": "1s of F, bonded to 3 Mo of the surface; its sort is unchecked against measurements", "r²SCAN": 684.64, "RPBE": 684.6, "PBEsol": 684.72}, {"member": "bare W(110)", "note": "1s of F, bonded to 3 W of the surface; its sort is unchecked against measurements", "r²SCAN": 684.87, "RPBE": 684.84, "PBEsol": 684.96}], "agreement": {"margin": 0.1, "all methods": {"on_each_member's_sign": {"agree": 4, "disagree": 0}, "on_each_pair's_order": {"agree": 5, "disagree": 0, "too_close_to_tell": 1}}, "RPBE against r²SCAN": {"on_each_member's_sign": {"agree": 4, "disagree": 0}, "on_each_pair's_order": {"agree": 5, "disagree": 0, "too_close_to_tell": 1}, "mean_difference": -0.0325, "mean_absolute_difference_as_percent_of_the_mean_size": 0.0, "mean_absolute_difference_in_changes_between_members_as_percent_of_their_mean_size": 3.2}, "PBEsol against r²SCAN": {"on_each_member's_sign": {"agree": 4, "disagree": 0}, "on_each_pair's_order": {"agree": 5, "disagree": 0, "too_close_to_tell": 1}, "mean_difference": 0.0775, "mean_absolute_difference_as_percent_of_the_mean_size": 0.0, "mean_absolute_difference_in_changes_between_members_as_percent_of_their_mean_size": 4.7}}}, {"quantity": "shift from free CF2's F bonded to C, in eV", "methods_and_checks": ["Plane-wave PAW DFT in VASP 6.6.1, as the difference of total energies with and without a core hole, corrected on a surface for the hole's periodic images. Each functional takes the same structure, which r²SCAN+rVV10 in our DFT code relaxed, mostly from a learned potential's proposal. Each element's binding energies are tied to one measured line, so the functionals' agreement on their size shows little, and it's their changes between members that test them. The runs have a frozen core, and on our test molecules r²SCAN's 2p shifts of Al, Si, P and S were on average 6 to 7% larger than all-electron PySCF's, by up to 0.6 eV, and some metals' were off by as large a share or more. A small shift whose initial- and final-state parts nearly cancel can be off by a larger one. A member with unlike atoms of an element gives the sort that its note names. Unless the quantity names an element, that atom can be of another element from one member to the next, as the one that binds comes first. Outside metals each face has its own zero, its vacuum level, so a change of binding energy between faces includes that of their potentials, and spectra wouldn't show it as it stands. Members can differ in their site and coverage, and their own records have the known errors."], "members": [{"member": "bare Al(111)", "note": "1s of F, bonded to Al of the surface; counted from free CF2's F bonded to C; its sort is unchecked against measurements", "r²SCAN": -7.63, "RPBE": -7.61, "PBEsol": -7.54}, {"member": "bare Co(0001)", "note": "1s of F, bonded to 3 Co of the surface; counted from free CF2's F bonded to C; its sort is unchecked against measurements", "r²SCAN": -6.67, "RPBE": -6.82, "PBEsol": -6.59}, {"member": "bare Mo(110)", "note": "1s of F, bonded to 3 Mo of the surface; counted from free CF2's F bonded to C; its sort is unchecked against measurements", "r²SCAN": -6.21, "RPBE": -6.31, "PBEsol": -6.06}, {"member": "bare W(110)", "note": "1s of F, bonded to 3 W of the surface; counted from free CF2's F bonded to C; its sort is unchecked against measurements", "r²SCAN": -5.7, "RPBE": -5.82, "PBEsol": -5.66}], "agreement": {"margin": 0.1, "all methods": {"on_each_member's_sign": {"agree": 4, "disagree": 0}, "on_each_pair's_order": {"agree": 6, "disagree": 0}}, "RPBE against r²SCAN": {"on_each_member's_sign": {"agree": 4, "disagree": 0}, "on_each_pair's_order": {"agree": 6, "disagree": 0}, "mean_difference": -0.0875, "mean_absolute_difference_as_percent_of_the_mean_size": 1.5, "mean_absolute_difference_in_changes_between_members_as_percent_of_their_mean_size": 8.5}, "PBEsol against r²SCAN": {"on_each_member's_sign": {"agree": 4, "disagree": 0}, "on_each_pair's_order": {"agree": 6, "disagree": 0}, "mean_difference": 0.09, "mean_absolute_difference_as_percent_of_the_mean_size": 1.4, "mean_absolute_difference_in_changes_between_members_as_percent_of_their_mean_size": 5.4}}}, {"quantity": "C 1s binding energy from the Fermi level, in eV", "methods_and_checks": ["Plane-wave PAW DFT in VASP 6.6.1, as the difference of total energies with and without a core hole, corrected on a surface for the hole's periodic images. Each functional takes the same structure, which r²SCAN+rVV10 in our DFT code relaxed, mostly from a learned potential's proposal. Each element's binding energies are tied to one measured line, so the functionals' agreement on their size shows little, and it's their changes between members that test them. The runs have a frozen core, and on our test molecules r²SCAN's 2p shifts of Al, Si, P and S were on average 6 to 7% larger than all-electron PySCF's, by up to 0.6 eV, and some metals' were off by as large a share or more. A small shift whose initial- and final-state parts nearly cancel can be off by a larger one. A member with unlike atoms of an element gives the sort that its note names. Unless the quantity names an element, that atom can be of another element from one member to the next, as the one that binds comes first. Outside metals each face has its own zero, its vacuum level, so a change of binding energy between faces includes that of their potentials, and spectra wouldn't show it as it stands. Members can differ in their site and coverage, and their own records have the known errors."], "members": [{"member": "bare Al(111)", "note": "1s of C in CF, bonded to F, and to 3 Al of the surface; its sort is unchecked against measurements", "r²SCAN": 283.58, "RPBE": 283.67, "PBEsol": 283.92}, {"member": "bare Co(0001)", "note": "1s of C in CF, bonded to F, and to 3 Co of the surface; its sort is unchecked against measurements", "r²SCAN": 284.78, "RPBE": 284.93, "PBEsol": 285.15}, {"member": "bare Mo(110)", "note": "1s of C in CF, bonded to F, and to 4 Mo of the surface; its sort is unchecked against measurements", "r²SCAN": 284.34, "RPBE": 284.41, "PBEsol": 284.64}, {"member": "bare W(110)", "note": "1s of C in CF, bonded to F, and to 4 W of the surface; its sort is unchecked against measurements", "r²SCAN": 284.52, "RPBE": 284.59, "PBEsol": 284.82}], "agreement": {"margin": 0.1, "all methods": {"on_each_member's_sign": {"agree": 4, "disagree": 0}, "on_each_pair's_order": {"agree": 6, "disagree": 0}}, "RPBE against r²SCAN": {"on_each_member's_sign": {"agree": 4, "disagree": 0}, "on_each_pair's_order": {"agree": 6, "disagree": 0}, "mean_difference": 0.095, "mean_absolute_difference_as_percent_of_the_mean_size": 0.0, "mean_absolute_difference_in_changes_between_members_as_percent_of_their_mean_size": 6.9}, "PBEsol against r²SCAN": {"on_each_member's_sign": {"agree": 4, "disagree": 0}, "on_each_pair's_order": {"agree": 6, "disagree": 0}, "mean_difference": 0.328, "mean_absolute_difference_as_percent_of_the_mean_size": 0.1, "mean_absolute_difference_in_changes_between_members_as_percent_of_their_mean_size": 6.6}}}, {"quantity": "shift from free CF2's C bonded to 2 F, in eV", "methods_and_checks": ["Plane-wave PAW DFT in VASP 6.6.1, as the difference of total energies with and without a core hole, corrected on a surface for the hole's periodic images. Each functional takes the same structure, which r²SCAN+rVV10 in our DFT code relaxed, mostly from a learned potential's proposal. Each element's binding energies are tied to one measured line, so the functionals' agreement on their size shows little, and it's their changes between members that test them. The runs have a frozen core, and on our test molecules r²SCAN's 2p shifts of Al, Si, P and S were on average 6 to 7% larger than all-electron PySCF's, by up to 0.6 eV, and some metals' were off by as large a share or more. A small shift whose initial- and final-state parts nearly cancel can be off by a larger one. A member with unlike atoms of an element gives the sort that its note names. Unless the quantity names an element, that atom can be of another element from one member to the next, as the one that binds comes first. Outside metals each face has its own zero, its vacuum level, so a change of binding energy between faces includes that of their potentials, and spectra wouldn't show it as it stands. Members can differ in their site and coverage, and their own records have the known errors."], "members": [{"member": "bare Al(111)", "note": "1s of C in CF, bonded to F, and to 3 Al of the surface; counted from free CF2's C bonded to 2 F; its sort is unchecked against measurements", "r²SCAN": -10.55, "RPBE": -10.24, "PBEsol": -10.09}, {"member": "bare Co(0001)", "note": "1s of C in CF, bonded to F, and to 3 Co of the surface; counted from free CF2's C bonded to 2 F; its sort is unchecked against measurements", "r²SCAN": -8.41, "RPBE": -8.16, "PBEsol": -7.86}, {"member": "bare Mo(110)", "note": "1s of C in CF, bonded to F, and to 4 Mo of the surface; counted from free CF2's C bonded to 2 F; its sort is unchecked against measurements", "r²SCAN": -9.23, "RPBE": -9.01, "PBEsol": -8.73}, {"member": "bare W(110)", "note": "1s of C in CF, bonded to F, and to 4 W of the surface; counted from free CF2's C bonded to 2 F; its sort is unchecked against measurements", "r²SCAN": -8.76, "RPBE": -8.6, "PBEsol": -8.38}], "agreement": {"margin": 0.1, "all methods": {"on_each_member's_sign": {"agree": 4, "disagree": 0}, "on_each_pair's_order": {"agree": 6, "disagree": 0}}, "RPBE against r²SCAN": {"on_each_member's_sign": {"agree": 4, "disagree": 0}, "on_each_pair's_order": {"agree": 6, "disagree": 0}, "mean_difference": 0.235, "mean_absolute_difference_as_percent_of_the_mean_size": 2.5, "mean_absolute_difference_in_changes_between_members_as_percent_of_their_mean_size": 7.0}, "PBEsol against r²SCAN": {"on_each_member's_sign": {"agree": 4, "disagree": 0}, "on_each_pair's_order": {"agree": 6, "disagree": 0}, "mean_difference": 0.472, "mean_absolute_difference_as_percent_of_the_mean_size": 5.1, "mean_absolute_difference_in_changes_between_members_as_percent_of_their_mean_size": 8.0}}}, {"quantity": "shift from the substrate's own line, of a surface atom that the species has changed, in eV", "methods_and_checks": ["Plane-wave PAW DFT in VASP 6.6.1, as the difference of total energies with and without a core hole, corrected on a surface for the hole's periodic images. Each functional takes the same structure, which r²SCAN+rVV10 in our DFT code relaxed, mostly from a learned potential's proposal. Each element's binding energies are tied to one measured line, so the functionals' agreement on their size shows little, and it's their changes between members that test them. The runs have a frozen core, and on our test molecules r²SCAN's 2p shifts of Al, Si, P and S were on average 6 to 7% larger than all-electron PySCF's, by up to 0.6 eV, and some metals' were off by as large a share or more. A small shift whose initial- and final-state parts nearly cancel can be off by a larger one. A member with unlike atoms of an element gives the sort that its note names. Unless the quantity names an element, that atom can be of another element from one member to the next, as the one that binds comes first. Outside metals each face has its own zero, its vacuum level, so a change of binding energy between faces includes that of their potentials, and spectra wouldn't show it as it stands. Members can differ in their site and coverage, and their own records have the known errors."], "members": [{"member": "bare Al(111)", "note": "2p3/2 of surface Al bonded to 6 Al, and to F of the species; its sort is unchecked against measurements", "r²SCAN": 0.28, "RPBE": 0.31, "PBEsol": 0.29}, {"member": "bare Co(0001)", "note": "2p3/2 of surface Co bonded to 9 Co, and to C of the species; its own record has a doubt; its sort is unchecked against measurements", "r²SCAN": 0.01, "RPBE": -0.03, "PBEsol": -0.05}, {"member": "bare Mo(110)", "note": "3d5/2 of surface Mo bonded to 10 Mo, and to C of the species; its sort is unchecked against measurements", "r²SCAN": -0.15, "RPBE": -0.18, "PBEsol": -0.19}, {"member": "bare W(110)", "note": "4f7/2 of surface W bonded to 10 W, and to C of the species; its sort is unchecked against measurements", "r²SCAN": -0.21, "RPBE": -0.21, "PBEsol": -0.21}], "agreement": {"margin": 0.1, "all methods": {"on_each_member's_sign": {"agree": 3, "disagree": 0, "too_close_to_tell": 1}, "on_each_pair's_order": {"agree": 5, "disagree": 0, "too_close_to_tell": 1}}, "RPBE against r²SCAN": {"on_each_member's_sign": {"agree": 3, "disagree": 0, "too_close_to_tell": 1}, "on_each_pair's_order": {"agree": 5, "disagree": 0, "too_close_to_tell": 1}, "mean_difference": -0.01, "mean_absolute_difference_as_percent_of_the_mean_size": 15.4, "mean_absolute_difference_in_changes_between_members_as_percent_of_their_mean_size": 14.7}, "PBEsol against r²SCAN": {"on_each_member's_sign": {"agree": 3, "disagree": 0, "too_close_to_tell": 1}, "on_each_pair's_order": {"agree": 5, "disagree": 0, "too_close_to_tell": 1}, "mean_difference": -0.0225, "mean_absolute_difference_as_percent_of_the_mean_size": 16.9, "mean_absolute_difference_in_changes_between_members_as_percent_of_their_mean_size": 15.3}}}]}